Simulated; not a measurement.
{"material": "amorphous SiO₂/largely crystalline HfO₂ with an oxide layer of Po, at 10.9×10¹⁴ cations/cm²", "family": "thinner and thicker dipole layers between amorphous silica and largely crystalline hafnia", "design": {"dopant": "Po", "codopant": null, "share": 50, "cations": 12}, "added_cations_1e14_per_cm2": {"Po": 10.88}, "method": "Learned potentials made this structure. NEP89 quenched the two films, and PET-MAD relaxed them, and then, with every mass set to 25 u, melted the middle of the stack at 5000 K, held it at 3200 K for 4.5 ps, cooled it to 1400 K in 9 ps and then to 100 K, and relaxed it. r²SCAN at 500 eV (PAW, Γ point, dipole correction) then relaxed it for up to 12 steps, towards 0.12 eV/Å. Atoms tagged 0 stayed where the potentials put them, and those tagged 2 moved as one body. The undoped stacks' and crystalline oxides' values were calculated beforehand in the DFT code, with the same PAW files. A threshold shift is the vacuum step of a blank, which is the same stack with a layer of HfO₂, less this stack's. The blank's layer has as many cations as this one. What HSE06 adds to the blank is taken from a blank with eight. No cell was tested for whether bonds still join the silica to the hafnia.", "check_against_measurements": "At this dose the method failed its check. With La, Al and Y, mean shifts from the blank were 0.37 V off, where predicting no shift gives 0.29, though the three came out in the measured order. From the stack with no layer, which wasn't the check's zero, they were 0.20 V off. The measured values were interpolated or scaled from other doses, and the other elements and quantities are unchecked at this one. No measured shift was compared for Po.", "limits": "There is no silicon channel, gate metal or fixed charge, and the layer was put at the interface by hand. The potentials have no explicit long-range electrostatics. PET-MAD's energies favour large dipoles more than r²SCAN's do, so it probably exaggerates differences between layers. The slab's free faces can set its gap. The melt's height is fixed by an assumed volume for each oxide, which the added thickness mostly repeats.", "note": "This is one small glass. Its step scatters from glass to glass by 0.6 to 1.2 V, depending on the layer, so only the mean of many is a prediction. A state's shares are as the DFT code divides it among the atoms, and another division would give other shares.", "zero_of_the_shifts": "The blank only adds HfO₂ to HfO₂, which should shift nothing, yet its vacuum step lies 0.41 ± 0.05 V from that of the stack with no layer, for an unknown cause. So the zero of these shifts is unsure by about that much, and those from the blank were mostly more negative than the measured ones.", "threshold_shift_of_all_cells_V": {"mean": -0.994, "standard_error": 0.062, "cells": 125, "mean_from_the_stack_with_no_layer": -0.578}, "r2SCAN": {"vacuum_step_hafnia_less_silica_eV": -0.343, "slab_gap_eV": 2.341, "highest_filled_state_shares": {"O": 0.95, "Si": 0.0, "Hf": 0.05, "Po": 0.0}, "lowest_empty_state_shares": {"O": 0.51, "Si": 0.01, "Hf": 0.02, "Po": 0.45}, "threshold_shift_V": -1.489, "largest_force_left_eV_per_angstrom": 0.217, "dopants": {"Po": {"effective_coordination_number": 4.14, "oxygen_bond_angstrom": 2.124, "share_of_its_oxygens_on_Si": 0.38, "share_of_its_oxygens_on_Hf": 0.44}}, "Si_O_Si_bridges": 41, "oxygens_on_one_Si": 14, "O_O_bonds": 0}, "structure_from_the_learned_potentials": {"cell_angstrom": [10.5, 10.5, 31.0], "elements": "O Si O Si O O O Si Si Si Si O O O O O O O Si O O O O O O O O Si Si O O O Si Si Si Si O O O O O Si O Si Si O O Si O O O Si Si Si O O Si O O O O O O O O O O Si Si O O Si O O O Hf Hf O O O O Hf Hf O O Hf O O O Hf Hf O Hf O O O O O O Hf Hf Hf O Hf Hf O O O O O O O O O Hf Hf Hf O O O O Hf Hf O O O Hf O O Hf O Hf Hf O Hf O O O O Hf O O O O O O O Po O Po Po O O O Po Po Po O O Po O O Po O Po O O Po O O Po O Po O O O O O O O", "tags": "000111001000100001110011001000101100001100001110000111111100111110111110122111221122221221111121112222111211111111122221222222111121212122122222111111111111111111111111111111111111", "positions_angstrom": [[5.39, 8.342, 5.764], [2.246, 3.444, 5.848], [2.34, 6.485, 7.832], [2.22, 8.875, 11.616], [8.954, 5.342, 10.504], [2.092, 6.452, 18.229], [1.194, 2.421, 5.13], [0.856, 8.887, 6.346], [7.662, 4.549, 9.999], [4.861, 2.137, 6.462], [2.404, 6.354, 6.203], [0.125, 1.775, 7.455], [10.01, 9.786, 10.032], [1.341, 10.381, 5.909], [5.27, 7.155, 8.079], [6.27, 3.005, 6.474], [5.158, 4.375, 8.323], [5.078, 6.349, 12.692], [0.43, 0.548, 10.538], [7.381, 7.394, 12.121], [3.773, 2.955, 5.555], [7.704, 4.504, 8.358], [7.69, 0.384, 10.405], [1.648, 3.761, 13.56], [3.962, 6.274, 5.834], [1.108, 8.76, 7.944], [2.323, 8.096, 10.17], [6.443, 4.4, 7.327], [5.823, 9.786, 6.378], [7.312, 9.922, 5.789], [1.182, 8.328, 16.634], [1.628, 7.661, 5.608], [6.041, 6.764, 11.433], [4.812, 5.139, 13.764], [0.986, 2.712, 8.435], [5.941, 8.342, 8.935], [6.418, 5.698, 6.335], [5.719, 9.681, 8.006], [1.636, 10.394, 11.391], [9.526, 3.756, 13.182], [4.353, 1.982, 8.014], [0.433, 1.247, 5.952], [5.031, 0.62, 5.904], [8.786, 10.09, 6.341], [8.219, 1.673, 11.25], [5.404, 7.903, 10.432], [3.669, 9.084, 12.307], [1.553, 7.498, 8.845], [9.752, 8.802, 6.078], [9.444, 0.815, 5.49], [1.853, 4.984, 5.513], [0.408, 4.608, 12.983], [10.49, 5.187, 10.074], [4.622, 9.973, 13.291], [9.873, 1.513, 11.347], [8.879, 9.32, 13.199], [7.488, 8.455, 13.346], [3.024, 3.641, 9.892], [0.121, 3.906, 9.082], [8.699, 10.322, 7.957], [7.57, 8.462, 9.28], [6.424, 5.408, 10.614], [6.125, 4.692, 14.679], [0.34, 6.59, 9.378], [1.276, 1.566, 9.586], [2.088, 3.343, 7.447], [0.799, 4.993, 11.465], [8.474, 9.813, 9.451], [4.377, 3.178, 9.128], [5.082, 2.45, 10.447], [3.417, 0.897, 17.634], [5.295, 6.881, 6.478], [3.177, 8.731, 18.854], [7.813, 0.517, 25.866], [7.485, 9.267, 24.052], [5.097, 5.917, 21.678], [10.033, 7.609, 18.064], [1.096, 7.492, 22.176], [10.254, 0.522, 25.815], [4.956, 9.273, 23.856], [6.302, 7.534, 22.191], [2.314, 4.459, 19.182], [1.122, 4.017, 24.341], [2.562, 4.015, 25.868], [5.003, 7.521, 25.814], [8.958, 5.767, 25.441], [9.436, 9.208, 16.73], [7.813, 4.017, 25.87], [2.235, 2.267, 24.053], [10.172, 2.451, 21.738], [7.234, 3.636, 20.572], [7.94, 7.992, 18.374], [7.141, 0.41, 20.43], [6.152, 0.276, 22.216], [2.563, 0.516, 25.867], [5.842, 2.244, 16.928], [3.006, 2.711, 19.787], [0.539, 0.577, 22.112], [7.485, 2.268, 24.054], [3.707, 5.766, 25.442], [3.708, 9.265, 25.441], [6.372, 4.018, 24.342], [5.631, 4.182, 18.974], [10.183, 5.799, 21.667], [10.436, 9.165, 21.688], [2.235, 9.267, 24.053], [6.179, 2.073, 19.87], [1.175, 5.693, 20.36], [8.32, 3.919, 18.801], [2.671, 9.498, 21.243], [3.686, 5.651, 20.258], [6.082, 4.188, 22.137], [8.922, 4.261, 21.548], [3.606, 5.47, 14.785], [4.641, 2.376, 18.591], [1.121, 0.517, 24.342], [8.959, 2.267, 25.443], [10.254, 4.022, 25.811], [10.208, 2.274, 23.857], [0.723, 0.003, 14.226], [7.813, 7.517, 25.867], [1.122, 7.517, 24.339], [8.958, 9.267, 25.442], [2.562, 7.515, 25.865], [10.206, 9.276, 23.856], [10.206, 5.776, 23.856], [7.777, 7.77, 20.596], [6.17, 9.074, 20.195], [0.601, 8.59, 19.724], [2.353, 7.378, 20.448], [2.235, 5.765, 24.053], [4.783, 9.345, 21.684], [6.372, 7.517, 24.341], [4.36, 0.464, 20.028], [6.372, 0.516, 24.341], [8.278, 1.909, 21.221], [7.485, 5.766, 24.055], [10.254, 7.522, 25.812], [0.851, 4.001, 22.265], [3.708, 2.266, 25.443], [4.957, 2.272, 23.859], [5.003, 4.021, 25.814], [5.003, 0.518, 25.813], [4.956, 5.775, 23.858], [0.181, 2.235, 19.776], [6.123, 9.319, 13.393], [1.218, 8.092, 12.632], [9.374, 1.806, 14.209], [7.777, 0.728, 15.333], [2.454, 0.202, 19.555], [8.582, 5.591, 14.862], [6.705, 5.99, 20.171], [3.354, 2.366, 15.126], [4.76, 0.986, 12.734], [2.396, 0.642, 15.776], [6.248, 2.4, 15.019], [2.2, 4.035, 15.712], [9.079, 7.523, 22.099], [8.243, 3.186, 15.431], [7.495, 9.655, 16.965], [0.002, 5.925, 13.944], [7.825, 0.452, 18.425], [3.523, 2.482, 11.789], [3.825, 7.51, 21.872], [3.134, 7.695, 17.059], [5.092, 6.954, 17.764], [8.728, 9.651, 20.77], [0.075, 8.623, 14.296], [3.42, 3.899, 17.498], [9.34, 6.601, 19.755], [6.599, 5.721, 18.075], [4.025, 10.013, 14.811], [9.784, 2.737, 18.024], [4.609, 3.79, 12.865], [7.723, 7.596, 14.739], [0.661, 4.192, 17.938], [7.77, 3.024, 10.516], [0.87, 2.205, 16.043], [7.774, 1.686, 12.825], [9.384, 6.174, 16.624]]}, "structure_after_r2SCAN": {"cell_angstrom": [10.5, 10.5, 31.0], "elements": "O Si O Si O O O Si Si Si Si O O O O O O O Si O O O O O O O O Si Si O O O Si Si Si Si O O O O O Si O Si Si O O Si O O O Si Si Si O O Si O O O O O O O O O O Si Si O O Si O O O Hf Hf O O O O Hf Hf O O Hf O O O Hf Hf O Hf O O O O O O Hf Hf Hf O Hf Hf O O O O O O O O O Hf Hf Hf O O O O Hf Hf O O O Hf O O Hf O Hf Hf O Hf O O O O Hf O O O O O O O Po O Po Po O O O Po Po Po O O Po O O Po O Po O O Po O O Po O Po O O O O O O O", "tags": "000111001000100001110011001000101100001100001110000111111100111110111110122111221122221221111121112222111211111111122221222222111121212122122222111111111111111111111111111111111111", "positions_angstrom": [[5.39, 8.342, 5.764], [2.246, 3.444, 5.848], [2.34, 6.485, 7.832], [2.313, 8.855, 11.572], [8.97, 5.323, 10.516], [2.226, 6.125, 17.542], [1.194, 2.421, 5.13], [0.856, 8.887, 6.346], [7.691, 4.521, 9.983], [4.861, 2.137, 6.462], [2.404, 6.354, 6.203], [0.125, 1.775, 7.455], [10.019, 9.719, 9.99], [1.341, 10.381, 5.909], [5.27, 7.155, 8.079], [6.27, 3.005, 6.474], [5.158, 4.375, 8.323], [5.149, 6.369, 12.68], [0.44, 0.483, 10.481], [7.452, 7.36, 12.003], [3.773, 2.955, 5.555], [7.704, 4.504, 8.358], [7.672, 0.323, 10.365], [2.042, 3.826, 13.183], [3.962, 6.274, 5.834], [1.108, 8.76, 7.944], [2.36, 8.054, 10.142], [6.443, 4.4, 7.327], [5.823, 9.786, 6.378], [7.312, 9.922, 5.789], [1.317, 8.188, 16.081], [1.628, 7.661, 5.608], [6.083, 6.738, 11.389], [5.01, 5.173, 13.789], [0.986, 2.712, 8.435], [5.941, 8.342, 8.935], [6.418, 5.698, 6.335], [5.719, 9.681, 8.006], [1.631, 10.334, 11.352], [9.902, 3.6, 12.935], [4.353, 1.982, 8.014], [0.433, 1.247, 5.952], [5.031, 0.62, 5.904], [8.786, 10.09, 6.341], [8.2, 1.63, 11.176], [5.417, 7.879, 10.421], [3.807, 9.206, 12.097], [1.553, 7.498, 8.845], [9.752, 8.802, 6.078], [9.444, 0.815, 5.49], [1.853, 4.984, 5.513], [0.684, 4.595, 12.788], [10.487, 5.236, 10.001], [4.726, 9.925, 13.219], [9.858, 1.402, 11.312], [8.901, 9.318, 13.082], [7.58, 8.407, 13.247], [3.102, 3.598, 9.977], [0.121, 3.906, 9.082], [8.699, 10.322, 7.957], [7.576, 8.413, 9.239], [6.438, 5.347, 10.618], [6.336, 4.862, 14.721], [0.263, 6.637, 9.27], [1.273, 1.556, 9.578], [2.088, 3.343, 7.447], [0.916, 5.166, 11.308], [8.48, 9.758, 9.425], [4.432, 3.157, 9.149], [5.218, 2.453, 10.433], [3.4, 0.693, 17.338], [5.295, 6.881, 6.478], [3.134, 8.536, 18.429], [7.875, 0.382, 25.422], [7.546, 9.132, 23.608], [5.129, 5.772, 21.275], [10.041, 7.39, 17.762], [1.153, 7.313, 21.724], [10.315, 0.386, 25.371], [5.018, 9.138, 23.412], [6.35, 7.379, 21.753], [2.336, 4.276, 18.827], [1.184, 3.882, 23.897], [2.624, 3.88, 25.423], [5.065, 7.386, 25.37], [9.02, 5.632, 24.997], [9.534, 9.061, 16.387], [7.874, 3.882, 25.426], [2.297, 2.132, 23.609], [10.233, 2.328, 21.331], [7.286, 3.49, 20.152], [8.009, 7.899, 18.023], [7.241, 0.278, 20.069], [6.207, 0.142, 21.784], [2.624, 0.381, 25.423], [5.833, 1.758, 16.55], [2.993, 2.484, 19.401], [0.625, 0.45, 21.627], [7.547, 2.133, 23.61], [3.769, 5.631, 24.998], [3.77, 9.13, 24.997], [6.434, 3.883, 23.898], [5.673, 4.003, 18.448], [10.244, 5.651, 21.232], [10.499, 9.019, 21.286], [2.296, 9.132, 23.609], [6.239, 1.904, 19.458], [1.151, 5.629, 19.778], [8.371, 3.756, 18.37], [2.616, 9.318, 20.844], [3.685, 5.459, 19.862], [6.119, 4.043, 21.678], [8.974, 4.124, 21.12], [3.75, 5.44, 14.776], [4.701, 2.174, 18.198], [1.183, 0.382, 23.898], [9.02, 2.132, 24.999], [10.315, 3.887, 25.367], [10.269, 2.139, 23.413], [0.724, -0.139, 14.077], [7.875, 7.382, 25.422], [1.184, 7.382, 23.895], [9.02, 9.132, 24.998], [2.624, 7.38, 25.421], [10.268, 9.141, 23.411], [10.268, 5.64, 23.412], [7.785, 7.626, 20.228], [6.215, 8.976, 19.762], [0.588, 8.39, 19.278], [2.41, 7.25, 20.025], [2.297, 5.63, 23.608], [4.807, 9.244, 21.254], [6.434, 7.382, 23.897], [4.346, 0.299, 19.741], [6.433, 0.381, 23.896], [8.346, 1.794, 20.811], [7.547, 5.631, 23.611], [10.315, 7.387, 25.368], [0.938, 3.89, 21.762], [3.769, 2.131, 24.999], [5.019, 2.137, 23.414], [5.064, 3.886, 25.37], [5.065, 0.383, 25.369], [5.018, 5.64, 23.413], [0.224, 2.071, 19.351], [6.174, 9.21, 13.404], [1.503, 8.021, 12.681], [9.66, 1.685, 13.943], [7.957, 0.703, 15.134], [2.433, 0.144, 19.275], [8.671, 5.432, 14.528], [6.696, 5.842, 19.738], [3.347, 2.24, 14.812], [4.969, 0.986, 12.878], [2.436, 0.535, 15.494], [6.514, 2.209, 14.739], [2.269, 3.961, 15.46], [9.143, 7.364, 21.666], [8.459, 3.186, 15.161], [7.599, 9.546, 16.687], [0.278, 5.743, 13.908], [8.047, 0.357, 18.08], [3.724, 2.539, 11.843], [3.898, 7.391, 21.394], [3.299, 7.528, 16.632], [5.205, 6.872, 17.379], [8.782, 9.49, 20.404], [0.133, 8.451, 14.214], [3.461, 3.658, 17.14], [9.28, 6.38, 19.336], [6.654, 5.578, 17.666], [3.961, 9.829, 14.674], [9.777, 2.559, 17.632], [4.901, 3.777, 12.926], [7.836, 7.48, 14.58], [0.737, 3.943, 17.487], [7.852, 2.977, 10.391], [0.725, 2.176, 15.441], [7.77, 1.771, 12.716], [9.323, 5.938, 16.333]]}, "run_times": ["melt and quench of 2 cells with the learned potential PET-MAD, 64 runs (180 atoms): 2,282 to 5,614 s each on 4 vCPUs (AMD EPYC, Intel Xeon).", "r²SCAN relaxation, 125 runs (180 atoms): 620 to 2,383 s each on 16 vCPUs (AMD EPYC, Intel Xeon).", "HSE06 single point, 4 runs (180 atoms): 995 to 1,113 s each on 16 vCPUs (AMD EPYC)."]}